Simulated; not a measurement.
{"formula": "Mg2Cr2O7", "space_group": "C2/m", "property": "effective masses", "method": {"name": "r²SCAN+U without spin–orbit coupling or phonons, as the bare bands' conductivity masses, averaged over each edge's carriers at 300 K", "program": "The DFT code and BoltzTraP2 26.3.1"}, "notes": ["A carrier's mass is the harmonic mean over directions.", "The distance to the next band is the least at one k-point, among the states within 0.1 eV of the edge.", "A density-of-states mass is that of one band with both spins which would hold as many carriers.", "The moments are held in their order, which a real crystal may have lost at 300 K. Another order, even of nearly the same energy, can halve or double a heavy mass.", "These masses can depend strongly on the U, and with the same U two codes differed by a quarter in one of our tests. Real carriers in such a crystal may hop as small polarons, which are left out.", "Coordinates of k are in the reciprocal axes of the conventional cell.", "The remaining notes are on the crystal's structure and ground state.", "r²SCAN+U can choose the wrong magnetic order, or give one to a crystal that really has none."], "caution": "Some of these results are doubtful; see the notes after them.", "values": {"electron_mass_mₑ": 2.5, "electron_masses_by_direction_mₑ": {"at 20° from [10−1]": 1.3, "along b": 2.8, "at 8° from [101]": 11}, "electron_density_of_states_mass_mₑ": 2.4, "effective_density_of_conduction_states_at_300_K_per_cm3": 9.4e+19, "conduction_bottom_at": "Γ", "distance_to_the_next_conduction_band_of_its_spin_eV": 0.04, "distance_to_the_conduction_bottom_of_the_other_spin_eV": 1.27, "hole_mass_mₑ": 4.8, "hole_masses_by_direction_mₑ": {"at 4° from the normal to the bc plane": 2.8, "at 4° from c": 5.9, "along b": 11}, "hole_density_of_states_mass_mₑ": 4.7, "effective_density_of_valence_states_at_300_K_per_cm3": 2.6e+20, "valence_top_at": "zone-boundary point k = (0, 1, 0)", "distance_to_the_next_valence_band_of_its_spin_eV": 0.0, "distance_to_the_valence_top_of_the_other_spin_eV": 1.31}, "structure": {"cell": {"a": 6.11, "b": 8.727, "c": 4.923, "beta": 100.75}, "sites": [["Mg", "4g", 0, 0.316, 0], ["Cr", "4i", 0.251, 0, 0.3893], ["O", "2c", 0, 0, 0.5], ["O", "4i", 0.4227, 0, 0.7191], ["O", "8j", 0.2257, 0.1637, 0.2031]], "relaxed_in": "r²SCAN+U (U = 1 eV on Cr)", "starting_structure": "a calculated one from the Alexandria database"}, "ground_state": {"method": "r²SCAN+U", "program": "dft", "energy_above_hull_meV_per_atom": 80, "magnetic_order": "ferromagnetic", "kind_of_order_is_decided_in_this_method": false}, "notes_on_the_results": {"notes": ["The gap of these bands, 0.42 eV, is well under HSE06's, 0.99, but HSE06 can overstate the gaps of such compounds, so either may be the nearer.", "The real crystal may be a metal, without these band edges.", "The remaining notes are on the crystal's structure and ground state.", "Another structure of this formula, one built by analogy with a form of Mg₂V₂O₇, in space group P-1, lies 33 meV per atom below the crystal.", "The magnetic order is undecided, since the lowest states are too close to rank with confidence.", "In our tests on oxides of tetravalent or pentavalent Cr, so narrow a gap in r²SCAN with a U was typically a quarter of HSE06's. So it may be several times too narrow, though the only one that we could set against measurement was too wide."], "on_the_method": {"known_error": "We have no test on magnets or on bands as narrow as its holes', whose masses depend strongly on the functional and the U, and whose real carriers often hop as small polarons."}}, "run_times": {"this_property": ["r²SCAN+U single point with band energies, 5 runs (11 atoms, 288 k-points, spin-polarised): from 14 s (bands at 125 k-points) to 18 s (bands at 320 k-points) on 16 vCPUs (AMD EPYC), summing to 78 s.", "BoltzTraP2, band interpolation and Boltzmann transport (11 atoms, 4 bands, 652 irreducible k-points): 15 s on 4 vCPUs (AMD EPYC).", "Together these used 22 vCPU-minutes."]}}